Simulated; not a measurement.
{"formula": "Rh3PdZn4", "space_group": "I4/mmm", "property": "optical response and colour of a metal", "method": {"name": "r²SCAN", "program": "dft", "known_error": "In our tests on 21 metals, its reflectance near 633 nm missed the measured one by 4 percentage points in the median, but by 19 to 28 in copper, TiN and AuAl₂, and in an earlier test by 38 in VN."}, "notes": ["The spectrum is that of independent particles, without local fields or spin–orbit coupling. The free electrons' damping isn't calculated, but taken as 0.1 eV. The transitions between bands are smeared by 0.1 eV, and their lifetimes, which would smooth peaks and dips, are left out.", "A reflectance is a flat surface's at normal incidence, and the colour is that of its mirror reflection in daylight. They and ε are means over polarisations. The film is free-standing and has that mean ε, and the sunlight is AM1.5G. The sphere is far smaller than the wavelength, and a value for a range is a mean over photon energy.", "The lowest plasmon is taken as the first energy at which ε₁ rises through zero with an ε₂ under 2, or under 5 if that zero is sharp. The strongest peak of energy loss can lie far higher. Over 8 eV ε₁ often grazes zero, so the plasmon can be many eV wide, and another zero could have counted. Its energy hasn't been tested against measurement."], "structure": {"cell": {"a": 4.237, "c": 11.954}, "sites": [["Rh", "2a", 0, 0, 0], ["Rh", "4e", 0, 0, 0.2496], ["Pd", "2b", 0, 0, 0.5], ["Zn", "8g", 0, 0.5, 0.1266]], "relaxed_in": "r²SCAN", "starting_structure": "a guess, made by putting other elements into another crystal's structure, and relaxing or resizing it with learned potentials"}, "values": {"unscreened_plasma_energy_of_free_electrons_eV": 5.27, "least_unscreened_plasma_energy_over_polarisations_eV": 4.89, "polarisation_of_plasmon_and_onset": "across c", "lowest_plasmon_eV": 19.11, "interband_onset_eV": null, "reflectance_percent": {"450 nm": 51, "550 nm": 54, "633 nm": 53, "650 nm": 53}, "permittivity_at_633_nm": {"ε1": -2.0, "ε2": 17}, "interband_ε2": {"0.5 eV": 51, "0.75 eV": 23, "1 eV": 18, "1.25 eV": 15, "1.5 eV": 14, "2 eV": 16, "3 eV": 11, "5 eV": 5.0}, "plasmonic_quality_−ε1/ε2_at_633_nm": 0.12, "colour_CIELAB": {"L*": 78, "a*": -2, "b*": 2, "C*": 3}, "sunlight_absorbed_by_an_opaque_piece_percent": 38, "daylight_through_a_10_nm_film_percent": 27, "width_of_hyperbolic_range_eV": 0.0, "absorption_of_a_small_sphere_in_water_um2_per_um3": {"400 to 700 nm": 19, "700 to 1350 nm": 7.2}, "mean_interband_ε2_from_800_to_2500_nm": 21}, "ground_state": {"method": "r²SCAN", "program": "dft", "energy_above_hull_meV_per_atom": 0, "magnetic_order": "none"}, "notes_on_the_results": {"notes": ["The free electrons' plasma energy is 5.27 eV (5.5 across c and 4.9 along c). The plasmon is given for light polarised across c, where the crystal conducts best. That polarisation's ε₁ first rises through zero at 4.56 eV, but with an ε₂ of 5.0 that is too damped to count as a plasmon. With such a loss a zero counts only if its width is under a fifth of its energy, and this one's width is 2.33 eV. The lowest zero that is sharp, or has little loss, is the plasmon at 19.11 eV.", "Up to 8 eV, the mean ε₂ of the transitions between bands has a local peak of 8.1 at 5.6 eV. For light polarised across c, the ε₂ of the transitions between bands is already over 1 at 0.3 eV, the lowest energy that is looked at, so no onset is given. A clear window, in which it stays under 1 just above the plasmon, is looked for only where the plasmon lies under 5 eV.", "At 633 nm, depending on the polarisation, it reflects 54% across c and 51% along c, a contrast of 4 points by the unrounded values.", "Between 0.5 and 5 eV, a small sphere of it in water absorbs with its most prominent peak at 4.40 eV, where its cross-section for each volume is 69 μm² per μm³ and ε is −0.82 + 5.1i for the polarisation that absorbs most. The sphere's plasmon needs ε₁ near −3.5 and a small ε₂.", "From 6.25 eV to 6.57 eV, ε₁ is negative for one polarisation and positive for another, and that is the widest of several such stretches. But to count as hyperbolic it has to be larger in size than ε₂ in both, and no such range is 0.05 eV wide. Within that stretch it comes nearest at 6.52 eV, where ε is 0.26 + 4.7i across c and −0.06 + 4.7i along c."]}, "run_times": {"this_property": ["r²SCAN single point with independent-particle optics (8 atoms, 576 k-points, 115 bands, k·p interpolation between the k-points): 80 s on 4 vCPUs (AMD EPYC)."]}}